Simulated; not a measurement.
{"material": "YIr₂ on H-terminated diamond(001)", "family": "contacts to diamond", "design": {"semiconductor": "diamond", "face": "(001)", "contact": "YIr2", "termination": "H"}, "name": "YIr₂ on H-terminated diamond(001)", "semiconductor": "diamond", "semiconductor_face": "(001)", "contact": "YIr2", "contact_structure": "relaxed from COD 2310885", "contact_space_group": "Fd-3m", "spin": "none, so any magnetic order is left out", "terminating_element": "H", "segregated_element": null, "method": "Periodic cells of alternating semiconductor and contact, each with two interfaces and its own orientation of the contact, which takes the strain. The learned potential PET-MAD chose each cell's endings and arrangement. Our DFT code then relaxed all but the semiconductor's middle in r²SCAN (PAW, 480 eV). A barrier joins r²SCAN's Fermi level to the bulk's HSE06 band edges through the electrostatic potential in that middle, with spin–orbit coupling in the valence edge. It and the interface energy are means of the cell's two interfaces. The interface energy is against the bulk semiconductor and the strained contact, whose strain energy is the learned potential's, at the chemical potentials given, which are in the middle of any range that is left free, and against the pure element for any added atoms. That with no reservoir has each cell at the potentials that favour it least, of those that the two crystals allow. A relaxation has settled once its forces are under 0.12 eV/Å and the next step promises under 0.03 eV, or once they are under 0.35 eV/Å and two steps have gained under 0.03 eV.", "check_against_measurements": {"summary": "This method failed its comparison with measurements on such contacts. Against published hole barriers of 38 contacts on bare or terminated diamond, it was 0.62 eV off (root mean square), and 0.31 eV too high on average. The difference between two contacts or terminations was 0.66 eV off, which ties with the 0.67 eV of predicting none. Compounds and interface energies are unchecked. That comparison came before terminated faces were made to keep their order, and a rerun of most of those cases was no better. The calculated gap is 5.30 eV, against a measured 5.47 (as quoted by Baumann and Nemanich, Journal of Applied Physics 83, 2072, 1998). So these values are this method's, and aren't known to be a real contact's.", "properties": {}}, "notes": ["every interface is clean and at 0 K; the search lets the outer 3 to 4 Å of each crystal mix, which for a reactive metal can take up most or all of the contact, as that may be only 11 Å thick", "the search is short and can miss the lowest arrangement, and the barriers have no image lowering or band bending", "the k-mesh is shifted to leave out the zone's centre, so states at a band's very edge aren't sampled; a negative barrier means that the Fermi level lies in the band, and its size is rough", "VASP supplied the band edges' small steps from the k-mesh to the true extrema, and the spin–orbit shift", "each face has one terminating atom for each of its outer atoms, and the search favoured arrangements that keep that layer on it under the contact"], "electron_barrier_eV": 3.53, "hole_barrier_eV": 1.76, "hse06_band_gap_eV": 5.3, "interface_energy_J_per_m2": 1.96, "interface_energy_with_no_reservoir_J_per_m2": 2.31, "values_are": "means over the cells", "cells_without_a_result": 0, "barrier_standard_error_eV": 0.46, "barrier_standard_error_is": "from these cells' scatter", "chemical_potentials_against_the_elements_eV": {"C": 0.0, "Y": -1.33, "Ir": -0.66}, "cells": [{"contact_face": "(110)", "contact_strains_percent": [0.2, -5.5], "area_angstrom2": 38.0, "formula": "C132H12Ir22Y12", "electron_barrier_eV": 4.0, "hole_barrier_eV": 1.3, "interface_energy_J_per_m2": 2.0, "k_mesh": [6, 4, 1], "largest_force_eV_per_angstrom": 0.241, "relaxation_settled": true, "thickest_mixed_layer_angstrom": 0.0, "contact_atoms": 34, "contact_atoms_over_3.6_angstrom_from_the_semiconductors": 34, "structure_from_the_learned_potential": {"lattice_angstrom": [[5.035, 0.0, 0.0], [0.0, 7.553, 0.0], [2.557, -0.093, 39.232]], "species": ["Y", "Y", "Ir", "Ir", "Ir", "Ir", "Ir", "Ir", "Y", "Y", "H", "H", "H", "H", "H", "H", "C", "C", "C", "C", "C", "C", "C", "C", "C", "C", "C", "C", "C", "C", "C", "C", "C", "C", "C", "C", "C", "C", "C", "C", "C", "C", "C", "C", "C", "C", "C", "C", "C", "C", "C", "C", "C", "C", "C", "C", "C", "C", "C", "C", "C", "C", "C", "C", "C", "C", "C", "C", "C", "C", "C", "C", "C", "C", "C", "C", "C", "C", "C", "C", "C", "C", "C", "C", "C", "C", "C", "C", "C", "C", "C", "C", "C", "C", "C", "C", "C", "C", "C", "C", "C", "C", "C", "C", "C", "C", "C", "C", "C", "C", "C", "C", "C", "C", "C", "C", "C", "C", "C", "C", "C", "C", "C", "C", "C", "C", "C", "C", "C", "C", "C", "C", "C", "C", "C", "C", "C", "C", "C", "C", "C", "C", "C", "C", "C", "C", "C", "C", "H", "H", "H", "H", "H", "H", "Y", "Y", "Ir", "Ir", "Ir", "Ir", "Ir", "Ir", "Y", "Y", "Ir", "Ir", "Ir", "Ir", "Y", "Y", "Ir", "Ir", "Ir", "Ir", "Y", "Y", "Ir", "Ir"], "cartesian_positions_angstrom": [[2.49, 5.361, -15.163], [-0.03, 7.303, -15.149], [1.231, 2.55, -15.103], [3.753, 2.542, -15.031], [-0.015, 4.389, -13.655], [2.47, 0.726, -13.624], [3.746, 6.324, -12.559], [1.231, 6.321, -12.53], [2.488, 3.624, -12.466], [-0.03, 1.441, -12.393], [3.815, 3.793, -9.836], [1.226, 6.29, -9.843], [3.803, 6.29, -9.838], [1.229, 3.794, -9.84], [3.763, 1.237, -9.824], [1.281, 1.238, -9.821], [4.228, 6.293, -8.829], [0.804, 6.292, -8.832], [4.23, 1.259, -8.822], [4.234, 3.782, -8.816], [0.813, 3.782, -8.818], [0.812, 1.255, -8.821], [3.871, 7.549, -8.018], [3.872, 2.52, -8.015], [1.17, -0.008, -8.018], [1.167, 5.044, -8.015], [1.17, 2.519, -8.016], [3.871, 5.041, -8.014], [2.52, -0.003, -7.205], [2.518, 5.038, -7.206], [2.521, 2.518, -7.202], [5.039, -0.001, -7.029], [5.038, 2.519, -7.026], [5.037, 5.035, -7.027], [2.522, 3.781, -6.279], [2.517, 6.293, -6.278], [2.517, 1.257, -6.279], [5.037, 6.294, -6.179], [5.04, 3.778, -6.174], [0.002, 1.258, -6.18], [1.273, 6.293, -5.34], [3.765, 3.776, -5.339], [1.278, 3.778, -5.338], [3.765, 6.293, -5.342], [1.272, 1.26, -5.336], [3.765, 1.258, -5.341], [1.271, 5.037, -4.45], [3.764, 5.036, -4.451], [1.272, 2.52, -4.451], [1.27, 7.551, -4.452], [3.766, 7.551, -4.454], [3.763, 2.516, -4.452], [2.518, 0.0, -3.561], [2.518, 2.518, -3.561], [2.518, 5.036, -3.561], [0.0, 0.0, -3.561], [0.0, 2.518, -3.561], [0.0, 5.036, -3.561], [2.518, 1.259, -2.67], [2.518, 3.777, -2.67], [2.518, 6.294, -2.67], [0.0, 1.259, -2.67], [0.0, 3.777, -2.67], [5.036, 6.294, -2.67], [3.777, 6.294, -1.78], [3.777, 1.259, -1.78], [3.777, 3.777, -1.78], [1.259, 6.294, -1.78], [1.259, 1.259, -1.78], [1.259, 3.777, -1.78], [3.777, 7.553, -0.89], [3.777, 2.518, -0.89], [3.777, 5.036, -0.89], [1.259, 7.553, -0.89], [1.259, 2.518, -0.89], [1.259, 5.036, -0.89], [0.0, 5.036, 0.0], [0.0, 0.0, 0.0], [0.0, 2.518, 0.0], [2.518, 5.036, 0.0], [2.518, 0.0, 0.0], [2.518, 2.518, 0.0], [0.0, 6.294, 0.89], [0.0, 1.259, 0.89], [0.0, 3.777, 0.89], [2.518, 6.294, 0.89], [2.518, 1.259, 0.89], [2.518, 3.777, 0.89], [1.259, 3.777, 1.78], [1.259, 6.294, 1.78], [1.259, 1.259, 1.78], [3.777, 3.777, 1.78], [3.777, 6.294, 1.78], [3.777, 1.259, 1.78], [1.259, 5.036, 2.67], [1.259, 7.553, 2.67], [1.259, 2.518, 2.67], [3.777, 5.036, 2.67], [3.777, 7.553, 2.67], [3.777, 2.518, 2.67], [2.518, 2.518, 3.561], [2.518, 5.036, 3.561], [2.518, 0.0, 3.561], [5.036, 2.518, 3.561], [5.036, 5.036, 3.561], [5.036, 0.0, 3.561], [2.519, 6.293, 4.445], [2.517, 1.26, 4.444], [2.518, 3.776, 4.445], [0.002, 6.296, 4.457], [5.034, 1.257, 4.454], [5.037, 3.776, 4.458], [3.763, 6.297, 5.339], [1.276, 6.299, 5.338], [3.76, 1.26, 5.338], [1.276, 3.776, 5.341], [1.272, 1.259, 5.334], [3.762, 3.78, 5.342], [3.758, 5.04, 6.231], [1.27, 5.039, 6.228], [1.269, 0.006, 6.228], [3.763, 2.516, 6.23], [3.76, 7.557, 6.227], [1.274, 2.513, 6.228], [5.032, 5.038, 7.074], [5.036, 2.522, 7.07], [-0.005, -0.0, 7.068], [2.517, 2.519, 7.171], [2.515, 5.038, 7.174], [2.516, 0.001, 7.168], [5.032, 1.261, 7.912], [5.03, 3.777, 7.92], [5.031, 6.299, 7.924], [2.514, 3.777, 8.1], [2.515, 6.298, 8.1], [2.517, 1.26, 8.092], [3.865, 6.304, 8.909], [1.159, 3.777, 8.906], [1.164, 1.264, 8.9], [3.867, 3.772, 8.909], [1.164, 6.306, 8.908], [3.865, 1.266, 8.899], [4.226, 0.012, 9.711], [0.803, 5.041, 9.712], [4.217, 5.039, 9.713], [0.805, 0.01, 9.712], [0.803, 2.518, 9.717], [4.222, 2.515, 9.716], [1.266, 5.034, 10.715], [3.759, 5.027, 10.718], [3.802, 0.026, 10.729], [1.228, 0.032, 10.729], [1.231, 2.51, 10.726], [3.791, 2.512, 10.724], [5.053, 5.12, 13.298], [2.535, 7.314, 13.37], [3.789, 2.459, 13.455], [1.276, 2.453, 13.461], [2.532, 4.41, 14.537], [5.043, 0.523, 14.567], [1.268, 6.232, 15.97], [3.79, 6.23, 15.99], [5.047, 3.434, 16.061], [2.53, 1.491, 16.074], [2.525, 4.35, 17.33], [5.05, 0.559, 17.339], [1.268, 2.458, 18.722], [3.786, 2.456, 18.703], [2.528, 7.183, 18.726], [5.046, 5.282, 18.728], [5.04, 0.57, 20.076], [2.533, 4.345, 20.069], [3.785, 6.235, 21.446], [1.267, 6.231, 21.414], [5.046, 3.406, 21.419], [2.526, 1.506, 21.418], [2.52, 4.335, 22.805], [5.053, 0.571, 22.815]]}, "structure_relaxed_in_r2scan": {"lattice_angstrom": [[5.035, 0.0, 0.0], [0.0, 7.553, 0.0], [2.556, -0.09, 39.404]], "species": ["Y", "Y", "Ir", "Ir", "Ir", "Ir", "Ir", "Ir", "Y", "Y", "H", "H", "H", "H", "H", "H", "C", "C", "C", "C", "C", "C", "C", "C", "C", "C", "C", "C", "C", "C", "C", "C", "C", "C", "C", "C", "C", "C", "C", "C", "C", "C", "C", "C", "C", "C", "C", "C", "C", "C", "C", "C", "C", "C", "C", "C", "C", "C", "C", "C", "C", "C", "C", "C", "C", "C", "C", "C", "C", "C", "C", "C", "C", "C", "C", "C", "C", "C", "C", "C", "C", "C", "C", "C", "C", "C", "C", "C", "C", "C", "C", "C", "C", "C", "C", "C", "C", "C", "C", "C", "C", "C", "C", "C", "C", "C", "C", "C", "C", "C", "C", "C", "C", "C", "C", "C", "C", "C", "C", "C", "C", "C", "C", "C", "C", "C", "C", "C", "C", "C", "C", "C", "C", "C", "C", "C", "C", "C", "C", "C", "C", "C", "C", "C", "C", "C", "C", "C", "H", "H", "H", "H", "H", "H", "Y", "Y", "Ir", "Ir", "Ir", "Ir", "Ir", "Ir", "Y", "Y", "Ir", "Ir", "Ir", "Ir", "Y", "Y", "Ir", "Ir", "Ir", "Ir", "Y", "Y", "Ir", "Ir"], "cartesian_positions_angstrom": [[2.495, 5.367, -15.292], [-0.028, 7.291, -15.285], [1.235, 2.55, -15.234], [3.754, 2.546, -15.089], [-0.012, 4.444, -13.826], [2.477, 0.659, -13.817], [3.749, 6.324, -12.661], [1.235, 6.322, -12.631], [2.489, 3.651, -12.604], [-0.025, 1.428, -12.561], [3.817, 3.786, -9.831], [1.232, 6.298, -9.836], [3.813, 6.294, -9.836], [1.223, 3.783, -9.84], [3.771, 1.251, -9.822], [1.258, 1.25, -9.831], [4.228, 6.293, -8.823], [0.809, 6.296, -8.826], [4.222, 1.257, -8.819], [4.227, 3.776, -8.812], [0.806, 3.774, -8.824], [0.808, 1.258, -8.827], [3.867, 7.547, -8.013], [3.862, 2.516, -8.015], [1.168, 0.0, -8.018], [1.168, 5.035, -8.021], [1.166, 2.517, -8.021], [3.864, 5.038, -8.015], [2.515, 0.0, -7.21], [2.514, 5.036, -7.212], [2.512, 2.517, -7.209], [5.037, 0.001, -7.024], [5.035, 2.514, -7.03], [5.036, 5.032, -7.027], [2.514, 3.778, -6.284], [2.519, 6.293, -6.284], [2.518, 1.258, -6.282], [5.039, 6.293, -6.175], [5.035, 3.772, -6.177], [0.003, 1.26, -6.173], [1.275, 6.294, -5.337], [3.762, 3.775, -5.34], [1.27, 3.775, -5.338], [3.765, 6.294, -5.342], [1.274, 1.258, -5.338], [3.765, 1.258, -5.34], [1.272, 5.034, -4.451], [3.763, 5.036, -4.454], [1.274, 2.516, -4.451], [1.272, 7.553, -4.451], [3.763, 7.552, -4.453], [3.761, 2.517, -4.452], [2.518, 0.0, -3.561], [2.518, 2.518, -3.561], [2.518, 5.036, -3.561], [0.0, 0.0, -3.561], [0.0, 2.518, -3.561], [0.0, 5.036, -3.561], [2.518, 1.259, -2.67], [2.518, 3.777, -2.67], [2.518, 6.294, -2.67], [0.0, 1.259, -2.67], [0.0, 3.777, -2.67], [5.036, 6.294, -2.67], [3.777, 6.294, -1.78], [3.777, 1.259, -1.78], [3.777, 3.777, -1.78], [1.259, 6.294, -1.78], [1.259, 1.259, -1.78], [1.259, 3.777, -1.78], [3.777, 7.553, -0.89], [3.777, 2.518, -0.89], [3.777, 5.036, -0.89], [1.259, 7.553, -0.89], [1.259, 2.518, -0.89], [1.259, 5.036, -0.89], [0.0, 5.036, 0.0], [0.0, 0.0, 0.0], [0.0, 2.518, 0.0], [2.518, 5.036, 0.0], [2.518, 0.0, 0.0], [2.518, 2.518, 0.0], [0.0, 6.294, 0.89], [0.0, 1.259, 0.89], [0.0, 3.777, 0.89], [2.518, 6.294, 0.89], [2.518, 1.259, 0.89], [2.518, 3.777, 0.89], [1.259, 3.777, 1.78], [1.259, 6.294, 1.78], [1.259, 1.259, 1.78], [3.777, 3.777, 1.78], [3.777, 6.294, 1.78], [3.777, 1.259, 1.78], [1.259, 5.036, 2.67], [1.259, 7.553, 2.67], [1.259, 2.518, 2.67], [3.777, 5.036, 2.67], [3.777, 7.553, 2.67], [3.777, 2.518, 2.67], [2.518, 2.518, 3.561], [2.518, 5.036, 3.561], [2.518, 0.0, 3.561], [5.036, 2.518, 3.561], [5.036, 5.036, 3.561], [5.036, 0.0, 3.561], [2.523, 6.295, 4.442], [2.522, 1.26, 4.445], [2.523, 3.775, 4.447], [0.004, 6.293, 4.454], [5.041, 1.258, 4.457], [5.038, 3.779, 4.458], [3.766, 6.293, 5.339], [1.278, 6.293, 5.339], [3.766, 1.259, 5.342], [1.278, 3.774, 5.344], [1.279, 1.26, 5.344], [3.765, 3.774, 5.346], [3.762, 5.036, 6.229], [1.273, 5.035, 6.23], [1.277, -0.002, 6.23], [3.768, 2.516, 6.233], [3.763, 7.551, 6.228], [1.284, 2.517, 6.234], [5.034, 5.041, 7.061], [5.044, 2.52, 7.064], [0.002, 0.002, 7.064], [2.526, 2.519, 7.178], [2.518, 5.036, 7.177], [2.521, 0.0, 7.178], [5.039, 1.261, 7.915], [5.041, 3.783, 7.912], [5.04, 6.296, 7.916], [2.524, 3.777, 8.102], [2.523, 6.296, 8.105], [2.519, 1.26, 8.103], [3.873, 6.292, 8.908], [1.174, 3.771, 8.902], [1.17, 1.264, 8.903], [3.873, 3.773, 8.903], [1.172, 6.296, 8.908], [3.87, 1.265, 8.899], [4.227, 0.006, 9.706], [0.819, 5.031, 9.713], [4.232, 5.031, 9.714], [0.81, 0.005, 9.71], [0.808, 2.517, 9.711], [4.232, 2.516, 9.709], [1.264, 5.02, 10.719], [3.786, 5.02, 10.719], [3.82, 0.012, 10.726], [1.218, 0.01, 10.729], [1.225, 2.512, 10.723], [3.818, 2.517, 10.723], [5.048, 5.117, 13.407], [2.532, 7.334, 13.449], [3.788, 2.456, 13.468], [1.274, 2.456, 13.499], [2.544, 4.345, 14.656], [5.037, 0.577, 14.665], [1.27, 6.232, 15.954], [3.788, 6.236, 16.048], [5.05, 3.423, 16.124], [2.529, 1.502, 16.129], [2.522, 4.345, 17.381], [5.058, 0.572, 17.383], [1.272, 2.458, 18.803], [3.789, 2.458, 18.736], [2.531, 7.181, 18.757], [5.048, 5.294, 18.753], [5.038, 0.573, 20.122], [2.541, 4.352, 20.114], [3.79, 6.235, 21.509], [1.271, 6.234, 21.43], [5.049, 3.405, 21.479], [2.53, 1.516, 21.484], [2.519, 4.347, 22.855], [5.06, 0.57, 22.857]]}}, {"contact_face": "(100)", "contact_strains_percent": [-5.5, -5.5], "area_angstrom2": 25.4, "formula": "C84H8Ir12Y7", "electron_barrier_eV": 3.07, "hole_barrier_eV": 2.23, "interface_energy_J_per_m2": 1.92, "k_mesh": [6, 6, 1], "largest_force_eV_per_angstrom": 0.274, "relaxation_settled": true, "thickest_mixed_layer_angstrom": 0.0, "contact_atoms": 19, "contact_atoms_over_3.6_angstrom_from_the_semiconductors": 17, "structure_from_the_learned_potential": {"lattice_angstrom": [[5.035, 0.0, 0.0], [0.0, 5.035, 0.0], [-2.512, 2.545, 35.184]], "species": ["Ir", "Ir", "Y", "Ir", "Ir", "Y", "H", "H", "H", "H", "C", "C", "C", "C", "C", "C", "C", "C", "C", "C", "C", "C", "C", "C", "C", "C", "C", "C", "C", "C", "C", "C", "C", "C", "C", "C", "C", "C", "C", "C", "C", "C", "C", "C", "C", "C", "C", "C", "C", "C", "C", "C", "C", "C", "C", "C", "C", "C", "C", "C", "C", "C", "C", "C", "C", "C", "C", "C", "C", "C", "C", "C", "C", "C", "C", "C", "C", "C", "C", "C", "C", "C", "C", "C", "C", "C", "C", "C", "C", "C", "C", "C", "C", "C", "H", "H", "H", "H", "Y", "Ir", "Ir", "Y", "Ir", "Ir", "Y", "Ir", "Ir", "Y", "Ir", "Ir", "Y"], "cartesian_positions_angstrom": [[3.775, 1.239, -15.424], [3.776, 3.764, -15.398], [1.259, 2.507, -14.575], [0.047, -0.004, -13.463], [2.472, -0.002, -13.452], [3.776, 2.511, -12.432], [0.046, 3.826, -10.702], [2.476, 1.193, -10.704], [0.041, 1.185, -10.705], [2.48, 3.828, -10.706], [5.031, 1.69, -9.72], [5.038, 3.32, -9.716], [2.515, 1.693, -9.716], [2.521, 3.323, -9.72], [3.775, 1.342, -8.906], [1.255, 1.346, -8.902], [3.777, 3.672, -8.906], [1.262, 3.673, -8.901], [3.777, -0.012, -8.102], [1.261, -0.009, -8.098], [3.775, 2.508, -7.914], [1.255, 2.51, -7.914], [5.035, -0.009, -7.175], [2.519, 5.029, -7.175], [5.034, 2.512, -7.062], [2.515, 2.515, -7.066], [5.036, 3.786, -6.228], [5.036, 1.234, -6.229], [2.517, 1.239, -6.229], [2.52, 3.788, -6.229], [1.258, 1.241, -5.34], [1.261, 3.788, -5.342], [3.777, 1.244, -5.341], [3.778, 3.784, -5.34], [1.26, 2.514, -4.458], [3.777, 2.514, -4.454], [3.777, -0.004, -4.449], [1.258, -0.004, -4.445], [2.518, 2.518, -3.561], [2.518, 0.0, -3.561], [0.0, 2.518, -3.561], [0.0, 0.0, -3.561], [2.518, 3.777, -2.67], [2.518, 1.259, -2.67], [0.0, 3.777, -2.67], [0.0, 1.259, -2.67], [3.777, 1.259, -1.78], [3.777, 3.777, -1.78], [1.259, 1.259, -1.78], [1.259, 3.777, -1.78], [3.777, 2.518, -0.89], [3.777, 5.036, -0.89], [1.259, 2.518, -0.89], [1.259, 5.036, -0.89], [0.0, 0.0, 0.0], [0.0, 2.518, 0.0], [2.518, 0.0, 0.0], [2.518, 2.518, 0.0], [0.0, 1.259, 0.89], [0.0, 3.777, 0.89], [2.518, 1.259, 0.89], [2.518, 3.777, 0.89], [1.259, 3.777, 1.78], [1.259, 1.259, 1.78], [3.777, 3.777, 1.78], [3.777, 1.259, 1.78], [1.259, 0.0, 2.67], [1.259, 2.518, 2.67], [3.777, 0.0, 2.67], [3.777, 2.518, 2.67], [2.518, 2.518, 3.561], [2.518, 0.0, 3.561], [5.036, 2.518, 3.561], [5.036, 0.0, 3.561], [2.507, 1.259, 4.451], [0.01, 3.776, 4.448], [2.508, 3.777, 4.448], [0.01, 1.258, 4.448], [3.776, 3.776, 5.289], [3.777, 1.259, 5.291], [1.259, 3.776, 5.387], [1.257, 1.262, 5.39], [3.774, 2.518, 6.139], [3.78, 5.034, 6.136], [1.258, 2.521, 6.313], [1.256, 5.035, 6.312], [4.941, 5.034, 7.125], [2.605, 2.516, 7.124], [4.944, 2.512, 7.121], [2.612, 0.002, 7.118], [4.589, 3.769, 7.934], [2.956, 3.775, 7.936], [4.591, 1.258, 7.943], [2.96, 1.259, 7.937], [2.459, 3.814, 8.926], [0.052, 3.813, 8.923], [0.054, 1.216, 8.932], [2.467, 1.224, 8.928], [3.785, 2.545, 10.699], [1.262, 3.841, 11.713], [1.26, 1.234, 11.721], [3.78, 0.022, 12.839], [2.519, 2.541, 13.679], [0.011, 2.539, 13.686], [1.264, 0.022, 14.795], [3.78, 1.283, 15.71], [3.779, 3.796, 15.715], [1.264, 2.537, 16.726], [5.043, 0.021, 17.735], [2.519, 0.022, 17.742], [3.783, 2.536, 18.658]]}, "structure_relaxed_in_r2scan": {"lattice_angstrom": [[5.035, 0.0, 0.0], [0.0, 5.035, 0.0], [-2.511, 2.535, 35.617]], "species": ["Ir", "Ir", "Y", "Ir", "Ir", "Y", "H", "H", "H", "H", "C", "C", "C", "C", "C", "C", "C", "C", "C", "C", "C", "C", "C", "C", "C", "C", "C", "C", "C", "C", "C", "C", "C", "C", "C", "C", "C", "C", "C", "C", "C", "C", "C", "C", "C", "C", "C", "C", "C", "C", "C", "C", "C", "C", "C", "C", "C", "C", "C", "C", "C", "C", "C", "C", "C", "C", "C", "C", "C", "C", "C", "C", "C", "C", "C", "C", "C", "C", "C", "C", "C", "C", "C", "C", "C", "C", "C", "C", "C", "C", "C", "C", "C", "C", "H", "H", "H", "H", "Y", "Ir", "Ir", "Y", "Ir", "Ir", "Y", "Ir", "Ir", "Y", "Ir", "Ir", "Y"], "cartesian_positions_angstrom": [[3.771, 1.25, -15.671], [3.771, 3.771, -15.667], [1.252, 2.512, -14.84], [0.038, -0.005, -13.718], [2.466, -0.005, -13.723], [3.77, 2.51, -12.738], [0.026, 3.791, -10.715], [2.488, 1.239, -10.713], [0.027, 1.227, -10.722], [2.484, 3.801, -10.726], [5.035, 1.696, -9.726], [5.033, 3.325, -9.717], [2.518, 1.705, -9.715], [2.515, 3.332, -9.728], [3.78, 1.345, -8.909], [1.257, 1.349, -8.908], [3.772, 3.682, -8.911], [1.26, 3.68, -8.909], [3.777, -0.006, -8.104], [1.259, -0.003, -8.105], [3.776, 2.514, -7.919], [1.258, 2.514, -7.918], [5.036, -0.002, -7.176], [2.518, 5.031, -7.176], [5.034, 2.512, -7.067], [2.518, 2.517, -7.067], [5.035, 3.786, -6.232], [5.036, 1.24, -6.227], [2.518, 1.241, -6.232], [2.518, 3.788, -6.228], [1.261, 1.242, -5.342], [1.257, 3.791, -5.342], [3.775, 1.243, -5.342], [3.778, 3.789, -5.342], [1.258, 2.517, -4.456], [3.777, 2.516, -4.454], [3.776, -0.002, -4.446], [1.259, -0.002, -4.445], [2.518, 2.518, -3.561], [2.518, 0.0, -3.561], [0.0, 2.518, -3.561], [0.0, 0.0, -3.561], [2.518, 3.777, -2.67], [2.518, 1.259, -2.67], [0.0, 3.777, -2.67], [0.0, 1.259, -2.67], [3.777, 1.259, -1.78], [3.777, 3.777, -1.78], [1.259, 1.259, -1.78], [1.259, 3.777, -1.78], [3.777, 2.518, -0.89], [3.777, 5.036, -0.89], [1.259, 2.518, -0.89], [1.259, 5.036, -0.89], [0.0, 0.0, 0.0], [0.0, 2.518, 0.0], [2.518, 0.0, 0.0], [2.518, 2.518, 0.0], [0.0, 1.259, 0.89], [0.0, 3.777, 0.89], [2.518, 1.259, 0.89], [2.518, 3.777, 0.89], [1.259, 3.777, 1.78], [1.259, 1.259, 1.78], [3.777, 3.777, 1.78], [3.777, 1.259, 1.78], [1.259, 0.0, 2.67], [1.259, 2.518, 2.67], [3.777, 0.0, 2.67], [3.777, 2.518, 2.67], [2.518, 2.518, 3.561], [2.518, 0.0, 3.561], [5.036, 2.518, 3.561], [5.036, 0.0, 3.561], [2.51, 1.259, 4.451], [0.009, 3.776, 4.451], [2.51, 3.776, 4.451], [0.008, 1.259, 4.451], [3.777, 3.777, 5.293], [3.777, 1.258, 5.292], [1.259, 3.777, 5.393], [1.259, 1.261, 5.392], [3.776, 2.518, 6.142], [3.778, 5.036, 6.142], [1.26, 2.519, 6.32], [1.259, 5.036, 6.322], [4.943, 5.035, 7.131], [2.607, 2.518, 7.133], [4.948, 2.518, 7.129], [2.611, 0.0, 7.129], [4.59, 3.774, 7.944], [2.96, 3.776, 7.945], [4.589, 1.262, 7.944], [2.96, 1.26, 7.946], [2.489, 3.807, 8.941], [0.028, 3.806, 8.94], [0.026, 1.227, 8.94], [2.488, 1.228, 8.942], [3.778, 2.528, 10.89], [1.26, 3.832, 11.873], [1.26, 1.225, 11.873], [3.778, 0.011, 12.992], [2.518, 2.529, 13.818], [0.004, 2.529, 13.82], [1.261, 0.011, 14.909], [3.778, 1.275, 15.882], [3.778, 3.782, 15.882], [1.26, 2.528, 16.881], [5.043, 0.011, 17.884], [2.513, 0.011, 17.884], [3.778, 2.529, 18.855]]}}], "notes_on_the_results": {"notes": ["the search could add or remove atoms at the chemical potentials given, as if from a reservoir, and the interface energy includes what that gained; had the two crystals been their only source, with pure elements left over, the same cells would give 2.31 J/m², or less if those elements reacted in turn"]}, "run_times": ["structure search with the learned potential PET-MAD, 2 runs (111 to 178 atoms): 913 to 924 s each on 16 vCPUs (AMD EPYC, Intel Xeon).", "r²SCAN relaxation in our DFT code, 2 runs (111 to 178 atoms): 256 to 309 s each on 16 vCPUs (AMD EPYC, Intel Xeon).", "r²SCAN single point in our DFT code, 2 runs (111 to 178 atoms): 295 to 408 s each on 16 vCPUs (Intel Xeon)."]}